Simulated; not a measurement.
{"subject": "Diffusion of P in place of Si, with one Si vacancy, along the Σ5 (210)[001] symmetric tilt boundary of NiSi2 (fluorite)", "series": ["Vacancies, alone or with a guest, diffusing along the Σ5 (210)[001] symmetric tilt boundary of NiSi2 (fluorite), in which the moving element changes", "Diffusion of P in place of Si, with one Si vacancy, along grain boundaries of NiSi2 (fluorite), in which the boundary changes"], "method": "Plane-wave PAW r²SCAN, at a cutoff of 480 eV, with no spin–orbit coupling, zero-point energy, tunnelling or entropy. The periodic cell has 252 sites and one defect, 10.8 Å from its images. Its size is fixed, as are the atoms at its second boundary, 12.9 Å away. The perfect crystal's cell has 96 sites, and meshes that are about as dense. A learned potential proposed the defect's forms and the hops between them, some of several atoms at once, within about 4.5 Å of the boundary. An optimiser of ours then relaxed on r²SCAN's forces the forms that might be lowest, and the forms and saddles of the lowest routes, aiming at 0.03 eV/Å, on 3 k-points and with a Gaussian smearing of 0.25 eV. Those runs had no spin. It passed by those of the host's hops that the potential, corrected by the case's DFT results, put about 0.3 eV or more under their route's top. Hops in which atoms pass from site to site in a ring round the cell, or that take an antisite about half its width from the rest of the defect, were left out. Each relaxed hop was traced from end to end, in steps that move no atom by more than about 1 Å, so a short one may have no points but its ends and its top. No frequencies were calculated. Each energy is a single point on 19 k-points, with a search for lower electronic states, extrapolated from a smearing of 0.15 eV. There the program solves a few k-points and interpolates to the rest, and the search's trials take a coarser mesh. The other methods are such single points on r²SCAN's deciding structures, on 19 k-points, scaled to their own volume of NiSi2: PBEsol (360 eV, lengths × 1.0007) and RPBE (360 eV, lengths × 1.0174). Lengths, charges and moments are r²SCAN's. A route is a chain of hops that carries P on without end, at least partly along the named direction, and its migration barrier is its highest point over that defect's lowest form. A guest and its vacancy or extra atom travel together, within about half the cell's width, so routes on which they part are left out. Of the host's atoms only Si was sent from site to site, so forms and routes with antisites weren't sought, though any that turned up count. They could raise or lower the barrier. Each migration barrier counts from the lowest state in its own cell, so where the boundary binds the mover it can have a higher one than the crystal and still carry more.", "known_errors": "In random cases without a gap, a second search, twice as hard and on another potential, changed the easiest direction's value by 0.03 eV on average (2% of the mean value), and by over 0.1 eV in 4 of 32, and the other direction's by 0.02 eV on average (1% of the mean value), and by over 0.1 eV in 3 of 32. In tests, mostly of metals' grain boundaries, a new search in a cell of about twice the area changed the easiest direction's value by 0.15 eV on average (8% of the mean value), and by over 0.1 eV in 7 of 12, and the other direction's by 0.13 eV on average (6% of the mean value), and by over 0.1 eV in 3 of 11. One ordered boundary or interface at 0 K isn't a real one, which is more disordered and has many routes. ", "lab_check": "Too few measurements could be compared to pass or fail our migration barriers in conducting compounds. The mean error of r²SCAN was 1.56 eV for 3 loosely measured activation energies of guests in films of TiN (205% of their size, with all of ours too high). Such measurements disagree widely, and a film may have open gaps between its grains.", "clean_boundary": {"method": "r²SCAN", "crystal": "fluorite", "sigma": 5, "disorientation_deg": 36.87, "energy_J_m2": 0.953, "excess_volume_A": 0.22, "roomiest_hole_radius_A": 2.45, "roomiest_hole_radius_in_the_bulk_A": 2.33, "repeat_in_coincidence_cells": 2, "found_by": "A search of 6,243 trials on interatomic potentials, ranked by the learned PET-MAD, varied the grains' slide, the boundary's number of atoms and its repeat, at the crystal's composition. r²SCAN relaxed the lowest candidates, and this is the lowest of those that ended soundly, or the simplest that ties with it. Another form lies within 3% of its energy.", "parted_faces": "That work of separation is to the faces that its cut leaves. "}, "in_the_perfect_crystal": [{"defect": "P in place of Si, with one Si vacancy", "searched": {"PET-MAD": {"starts": 97, "forms": 5, "paths": 5}, "r²SCAN": {"forms": 2, "paths": 2}}, "forms": [{"form": "A", "P": {"neighbours_A": {"Ni": [2.3, 2.3, 2.37, 2.37], "Si": [2.72, 2.72, 2.72, 2.72, 2.87]}, "next_atom_beyond_those_A": 3.66, "Voronoi_volume_A3": 15.6, "from_the_nearest_Si_site_A": 0.12, "Bader_charge_e": -0.34}, "emptiest_Si_site_before_it_was_emptied": {"neighbours_A": {"Ni": [2.33, 2.33, 2.33, 2.33], "Si": [2.69, 2.69, 2.69, 2.69, 2.69, 2.69]}, "next_atom_beyond_those_A": 3.81, "Voronoi_volume_A3": 14.0}, "nearest_atom_to_that_site_now_A": 2.42, "P_to_that_A": 2.57, "over_the_lowest_form_eV": {"r²SCAN": 0.0}}, {"form": "B", "P": {"neighbours_A": {"Ni": [2.28, 2.34, 2.34, 2.35], "Si": [2.72, 2.72, 2.73, 2.74, 2.74, 2.74]}, "next_atom_beyond_those_A": 3.78, "Voronoi_volume_A3": 14.3, "from_the_nearest_Si_site_A": 0.01, "Bader_charge_e": -0.34}, "emptiest_Si_site_before_it_was_emptied": {"neighbours_A": {"Ni": [2.33, 2.33, 2.33, 2.33], "Si": [2.69, 2.69, 2.69, 2.69, 2.69, 2.69]}, "next_atom_beyond_those_A": 3.81, "Voronoi_volume_A3": 14.0}, "nearest_atom_to_that_site_now_A": 2.43, "P_to_that_A": 3.8, "over_the_lowest_form_eV": {"r²SCAN": 0.25}}], "main_hops": [{"hop": 1, "between_forms": ["A", "A"], "atoms_that_move_A": [["P", 2.45]], "P_at_the_top": {"neighbours_A": {"Ni": [2.18, 2.18]}, "next_atom_beyond_those_A": 2.54, "Voronoi_volume_A3": 16.2, "Bader_charge_e": -0.46}, "top_over_its_two_ends_eV": {"r²SCAN": [1.11, 1.11]}, "top_over_the_lowest_form_eV": {"r²SCAN": 1.11}}, {"hop": 2, "between_forms": ["A", "B"], "atoms_that_move_A": [["Si", 2.5]], "Si_at_the_top": {"neighbours_A": {"Ni": [2.13, 2.14]}, "next_atom_beyond_those_A": 2.77, "Voronoi_volume_A3": 17.4, "Bader_charge_e": 0.65}, "top_over_its_two_ends_eV": {"r²SCAN": [1.47, 1.22]}, "top_over_the_lowest_form_eV": {"r²SCAN": 1.47}}], "lowest_route_in_any_direction": {"hops_in_a_repeat": 6, "repeat_A": 3.8, "highest_hop": 2, "migration_barrier_eV": {"r²SCAN": 1.47, "PBEsol": 1.32, "RPBE": 1.28}}}], "at_the_boundary": [{"defect": "P in place of Si, with one Si vacancy", "searched": {"PET-MAD": {"starts": 684, "forms": 455, "paths": 829}, "r²SCAN": {"forms": 54, "paths": 24, "further_tops_looked_at": 31}}, "forms": [{"form": "A", "P": {"height_A": 0.97, "neighbours_A": {"Ni": [2.26, 2.3, 2.47], "Si": [2.27, 2.44, 2.7]}, "next_atom_beyond_those_A": 3.17, "Voronoi_volume_A3": 16.0, "from_the_nearest_Si_site_A": 0.07, "Bader_charge_e": -0.79}, "emptiest_Si_site_before_it_was_emptied": {"height_A": 0.16, "neighbours_A": {"Ni": [2.28, 2.33, 2.39], "Si": [2.48, 2.56, 2.58, 2.59, 2.63, 2.89]}, "next_atom_beyond_those_A": 3.53, "Voronoi_volume_A3": 14.2}, "nearest_atom_to_that_site_now_A": 2.34, "P_to_that_A": 2.6, "over_the_lowest_form_eV": {"r²SCAN": 0.0}}, {"form": "B", "P": {"height_A": 0.38, "neighbours_A": {"Si": [2.27, 2.27, 2.31], "Ni": [2.27]}, "next_atom_beyond_those_A": 3.24, "Voronoi_volume_A3": 17.5, "from_the_nearest_Si_site_A": 0.18, "Bader_charge_e": -1.32}, "emptiest_Si_site_before_it_was_emptied": {"height_A": 0.1, "neighbours_A": {"Ni": [2.27, 2.33, 2.35], "Si": [2.49, 2.56, 2.6, 2.61, 2.64, 2.89]}, "next_atom_beyond_those_A": 3.47, "Voronoi_volume_A3": 14.2}, "nearest_atom_to_that_site_now_A": 2.32, "P_to_that_A": 2.35, "over_the_lowest_form_eV": {"r²SCAN": 0.01}}, {"form": "C", "P": {"height_A": 0.64, "neighbours_A": {"Si": [2.26, 2.39, 2.55, 2.79], "Ni": [2.36, 2.42, 3.0]}, "next_atom_beyond_those_A": 3.3, "Voronoi_volume_A3": 16.1, "from_the_nearest_Si_site_A": 1.32, "Bader_charge_e": -0.95}, "emptiest_Si_site_before_it_was_emptied": {"height_A": 0.16, "neighbours_A": {"Ni": [2.28, 2.33, 2.39], "Si": [2.48, 2.56, 2.58, 2.59, 2.63, 2.89]}, "next_atom_beyond_those_A": 3.53, "Voronoi_volume_A3": 14.2}, "nearest_atom_to_that_site_now_A": 1.74, "P_to_that_A": 1.74, "over_the_lowest_form_eV": {"r²SCAN": 0.09}}, {"form": "D", "P": {"height_A": 0.15, "neighbours_A": {"Ni": [2.27, 2.29, 2.38], "Si": [2.43, 2.51, 2.59, 2.73, 2.74]}, "next_atom_beyond_those_A": 3.46, "Voronoi_volume_A3": 14.7, "from_the_nearest_Si_site_A": 0.11, "Bader_charge_e": -0.73}, "emptiest_Si_site_before_it_was_emptied": {"height_A": 0.1, "neighbours_A": {"Ni": [2.27, 2.33, 2.35], "Si": [2.49, 2.56, 2.6, 2.61, 2.64, 2.89]}, "next_atom_beyond_those_A": 3.47, "Voronoi_volume_A3": 14.2}, "nearest_atom_to_that_site_now_A": 1.84, "P_to_that_A": 2.85, "host_atoms_well_off_their_sites": 1, "over_the_lowest_form_eV": {"r²SCAN": 0.58}}, {"form": "E", "P": {"height_A": 1.04, "neighbours_A": {"Si": [2.28, 2.3, 2.41], "Ni": [2.29, 2.37]}, "next_atom_beyond_those_A": 3.13, "Voronoi_volume_A3": 15.8, "from_the_nearest_Si_site_A": 1.62, "Bader_charge_e": -1.11}, "emptiest_Si_site_before_it_was_emptied": {"height_A": 1.95, "neighbours_A": {"Ni": [2.25, 2.34, 2.37, 2.67], "Si": [2.47, 2.52, 2.74, 2.75, 2.83, 2.83]}, "next_atom_beyond_those_A": 3.53, "Voronoi_volume_A3": 14.2}, "nearest_atom_to_that_site_now_A": 1.92, "P_to_that_A": 2.88, "host_atoms_well_off_their_sites": 3, "over_the_lowest_form_eV": {"r²SCAN": 0.77}}, {"form": "F", "P": {"height_A": 0.19, "neighbours_A": {"Ni": [2.23, 2.31, 2.38], "Si": [2.38, 2.55, 2.66, 2.68, 2.78]}, "next_atom_beyond_those_A": 2.99, "Voronoi_volume_A3": 14.4, "from_the_nearest_Si_site_A": 0.11, "Bader_charge_e": -0.7}, "emptiest_Si_site_before_it_was_emptied": {"height_A": 1.93, "neighbours_A": {"Ni": [2.33, 2.36, 2.38, 2.45], "Si": [2.56, 2.63, 2.67, 2.79, 2.83]}, "next_atom_beyond_those_A": 3.15, "Voronoi_volume_A3": 14.9}, "nearest_atom_to_that_site_now_A": 2.4, "P_to_that_A": 3.89, "over_the_lowest_form_eV": {"r²SCAN": 0.99}}, {"form": "G", "P": {"height_A": 0.76, "neighbours_A": {"Si": [2.26, 2.54, 2.71, 2.82], "Ni": [2.3, 2.43, 2.43]}, "next_atom_beyond_those_A": 3.2, "Voronoi_volume_A3": 15.9, "from_the_nearest_Si_site_A": 1.45, "Bader_charge_e": -0.8}, "emptiest_Si_site_before_it_was_emptied": {"height_A": 0.16, "neighbours_A": {"Ni": [2.28, 2.33, 2.39], "Si": [2.48, 2.56, 2.58, 2.59, 2.63, 2.89]}, "next_atom_beyond_those_A": 3.53, "Voronoi_volume_A3": 14.2}, "nearest_atom_to_that_site_now_A": 1.86, "P_to_that_A": 2.43, "host_atoms_well_off_their_sites": 3, "over_the_lowest_form_eV": {"r²SCAN": 1.01}}], "main_hops": [{"hop": 1, "between_forms": ["E", "G"], "atoms_that_move_A": [["P", 1.12]], "P_at_the_top": {"height_A": 0.88, "neighbours_A": {"Si": [2.26, 2.39], "Ni": [2.27, 2.36]}, "next_atom_beyond_those_A": 2.86, "Voronoi_volume_A3": 16.4, "Bader_charge_e": -0.89}, "top_over_its_two_ends_eV": {"r²SCAN": [0.41, 0.16]}, "top_over_the_lowest_form_eV": {"r²SCAN": 1.18}}, {"hop": 2, "between_forms": ["one that isn't listed", "one that isn't listed"], "atoms_that_move_A": [["Si", 2.2]], "Si_at_the_top": {"height_A": 1.44, "neighbours_A": {"Ni": [2.25, 2.27], "Si": [2.46, 2.69]}, "next_atom_beyond_those_A": 2.89, "Voronoi_volume_A3": 17.6, "Bader_charge_e": 0.33}, "top_over_the_lowest_form_eV": {"r²SCAN": 1.31}}, {"hop": 3, "between_forms": ["F", "D"], "atoms_that_move_A": [["Si", 2.26], ["Si", 0.96]], "Si_at_the_top": {"height_A": 0.69, "neighbours_A": {"Ni": [2.21, 2.24]}, "next_atom_beyond_those_A": 2.5, "Voronoi_volume_A3": 17.4, "Bader_charge_e": 0.39}, "top_over_its_two_ends_eV": {"r²SCAN": [0.33, 0.73]}, "top_over_the_lowest_form_eV": {"r²SCAN": 1.32}}], "lowest_route_along_[001]": {"hops_in_a_repeat": 30, "repeat_A": {"[001]": 2.69, "[1-20]": 6.02}, "highest_hop": 3, "migration_barrier_eV": {"r²SCAN": 1.32, "PBEsol": 1.2, "RPBE": 1.15}}, "lowest_route_along_[1-20]": {"hops_in_a_repeat": 30, "repeat_A": {"[001]": 2.69, "[1-20]": 6.02}, "highest_hop": 3, "migration_barrier_eV": {"r²SCAN": 1.32, "PBEsol": 1.2, "RPBE": 1.15}}}], "result": {"in the perfect crystal": {"migration_barrier_eV": {"r²SCAN": 1.47, "PBEsol": 1.32, "RPBE": 1.28}}, "along [001]": {"migration_barrier_eV": {"r²SCAN": 1.32, "PBEsol": 1.2, "RPBE": 1.15}}, "along [1-20]": {"migration_barrier_eV": {"r²SCAN": 1.32, "PBEsol": 1.2, "RPBE": 1.15}}, "segregation_energy_eV_negative_if_bound": {"r²SCAN": -0.6, "PBEsol": -0.56, "RPBE": -0.61}, "easiest_top_over_the_lowest_state_in_the_perfect_crystal_eV": {"r²SCAN": 0.71, "PBEsol": 0.64, "RPBE": 0.54}, "easiest_direction_less_the_perfect_crystal_eV": {"r²SCAN": -0.16, "PBEsol": -0.12, "RPBE": -0.13}, "agreement": "The methods agree on the sign. In r²SCAN, PBEsol and RPBE the migration barrier is lower along the boundary. They span 0.04 eV, or 25% of the largest.", "with_the_segregation_energy_counted": {"about": "That difference plus the segregation energy is the change in the activation energy of the flux that this defect carries, while it's dilute and in equilibrium with the perfect crystal. A strongly bound one soon fills its sites, and then gains less. Another defect may carry more.", "easiest_direction_less_the_perfect_crystal_eV": {"r²SCAN": -0.76, "PBEsol": -0.68, "RPBE": -0.74}, "agreement": "The methods agree on the sign. In r²SCAN, PBEsol and RPBE that flux has a lower activation energy along the boundary. They span 0.08 eV, or 11% of the largest."}, "log10_rates": {"about": "The common logarithm of (kT/h) exp(−E/kT), per second, with that migration barrier as E. The prefactor is assumed, and entropies and correlation are left out, so it may be off by a few powers of ten. It's for a defect that is already there.", "at_100_C": {"easiest direction": {"r²SCAN": -4.9, "PBEsol": -3.3, "RPBE": -2.6, "spread": 2.3}, "perfect crystal": {"r²SCAN": -7.0, "PBEsol": -4.9, "RPBE": -4.4, "spread": 2.6}}, "at_400_C": {"easiest direction": {"r²SCAN": 3.3, "PBEsol": 4.2, "RPBE": 4.5, "spread": 1.2}, "perfect crystal": {"r²SCAN": 2.1, "PBEsol": 3.3, "RPBE": 3.6, "spread": 1.5}}}}, "structures": {"of": "P in place of Si, with one Si vacancy, at the boundary, relaxed in r²SCAN", "cell_A": [[10.7722, 0.0, 0.0], [5.3861, 12.0437, 0.0], [0.0, 0.0, 25.7388]], "boundary_at_z_A": 12.87, "symbols": "Ni Ni Ni Ni Ni Ni Ni Ni Ni Ni Ni Ni Ni Ni Si Si Si Si Si Si Si Si Si Si Si Si Si Si Si Si Si Si Si Si Si Si Si Si Si Si Si Si Ni Ni Ni Ni Ni Ni Ni Ni Ni Ni Ni Ni Ni Ni Ni Ni Ni Ni Ni Ni Ni Ni Ni Ni Ni Ni Ni Ni Ni Ni Ni Ni Ni Ni Ni Ni Ni Ni Ni Ni Ni Ni Ni Ni Ni Ni Ni Ni Ni Ni Ni Ni Ni Ni Ni Ni Ni Ni Ni Ni Ni Ni Ni Ni Ni Ni Ni Ni Ni Ni Si Si Si Si Si Si Si Si Si Si Si Si Si Si Si Si Si Si Si Si Si Si Si Si Si Si Si Si Si Si Si Si Si Si Si Si Si Si Si Si Si Si Si Si Si Si Si Si Si Si Si Si Si Si Si Si Si Si Si Si Si Si Si Si Si Si Si Si Si Si Si Si Si Si Si Si Si Si Si Si Si Si Si Si Si Si Si Si Si Si Si Si Si Si Si Si Si Si Si Si Si Si Si Si Si Si Si Si Si Si Si Si Si Si Si Si Si Si Si Si Si Si Si Si Si Si Si Si Si Si Si Si Si Si Si Si Si Si P", "lowest_form_A": [[2.7, 5.97, 0.09], [7.93, 6.08, 0.41], [4.0, 7.81, 1.36], [-0.06, 3.63, 1.92], [2.58, 9.78, 1.99], [2.78, 9.78, 24.13], [-0.1, 3.77, 24.14], [10.78, 11.99, 0.09], [16.01, 12.1, 0.41], [12.08, 13.83, 1.36], [8.02, 9.65, 1.92], [10.65, 15.8, 1.99], [10.86, 15.8, 24.13], [7.97, 9.79, 24.14], [1.38, 4.05, 0.1], [4.01, 4.06, 0.12], [-1.51, 4.12, 0.16], [4.1, 9.95, 0.28], [1.2, 1.73, 1.26], [6.46, 7.84, 1.29], [1.62, 7.74, 1.3], [3.99, 5.5, 23.76], [6.82, 5.53, 23.78], [1.36, 5.6, 23.8], [-1.44, 5.64, 23.81], [6.92, 7.82, 24.72], [3.88, 7.79, 24.83], [2.76, 2.06, 25.24], [9.46, 10.07, 0.1], [12.09, 10.08, 0.12], [6.57, 10.14, 0.16], [12.18, 15.97, 0.28], [9.27, 7.75, 1.26], [14.54, 13.86, 1.29], [9.7, 13.76, 1.3], [12.07, 11.52, 23.76], [14.9, 11.56, 23.78], [9.44, 11.62, 23.8], [6.64, 11.66, 23.81], [15.0, 13.84, 24.72], [11.96, 13.81, 24.83], [10.84, 8.08, 25.24], [0.0, 7.23, 3.02], [5.46, 7.24, 3.22], [2.65, 4.87, 4.15], [5.41, 10.86, 4.2], [2.68, 8.4, 5.49], [0.06, 2.38, 5.5], [0.02, 5.98, 6.66], [5.38, 5.96, 6.68], [5.4, 9.58, 7.77], [2.7, 3.61, 7.79], [0.03, 1.09, 9.04], [2.68, 7.14, 9.1], [-0.01, 4.71, 10.3], [5.41, 4.73, 10.27], [2.67, 2.26, 11.25], [5.46, 8.3, 11.26], [2.68, 6.07, 13.0], [-2.61, 6.02, 13.23], [1.33, 4.13, 14.18], [5.42, 8.45, 14.78], [2.87, 2.25, 14.88], [5.36, 4.85, 15.88], [-0.07, 4.8, 16.06], [2.71, 7.18, 17.0], [-0.02, 1.19, 17.04], [2.7, 3.65, 18.35], [5.32, 9.66, 18.36], [5.36, 6.06, 19.5], [-0.0, 6.08, 19.53], [-0.03, 2.45, 20.62], [2.68, 8.44, 20.63], [5.38, 10.95, 21.9], [2.68, 4.9, 21.95], [5.38, 7.29, 23.11], [-0.04, 7.33, 23.13], [8.08, 13.25, 3.02], [13.54, 13.26, 3.22], [10.74, 10.89, 4.15], [13.48, 16.89, 4.2], [10.76, 14.43, 5.49], [8.14, 8.4, 5.51], [8.1, 12.01, 6.63], [13.48, 11.98, 6.68], [13.49, 15.61, 7.76], [10.78, 9.62, 7.78], [8.09, 7.11, 9.06], [10.79, 13.16, 9.06], [8.08, 10.78, 10.24], [13.48, 10.76, 10.27], [10.66, 8.26, 11.27], [13.5, 14.37, 11.26], [10.76, 12.07, 12.94], [5.6, 12.04, 13.19], [9.46, 10.25, 14.23], [13.46, 14.49, 14.79], [10.88, 8.26, 14.86], [13.46, 10.85, 15.87], [8.0, 10.83, 16.08], [10.81, 13.2, 17.03], [8.06, 7.2, 17.04], [10.78, 9.67, 18.35], [13.4, 15.69, 18.37], [13.46, 12.08, 19.5], [8.07, 12.1, 19.54], [8.05, 8.48, 20.62], [10.76, 14.47, 20.64], [13.46, 16.97, 21.9], [10.76, 10.93, 21.95], [13.46, 13.31, 23.11], [8.04, 13.35, 23.13], [3.98, 5.64, 2.29], [1.36, 5.44, 2.31], [-1.4, 5.47, 2.36], [6.72, 5.47, 2.42], [4.02, 9.01, 3.6], [1.34, 3.01, 3.65], [4.01, 3.03, 3.69], [-1.32, 3.02, 3.74], [1.32, 6.63, 4.85], [-1.31, 6.6, 4.85], [4.03, 6.6, 4.88], [6.76, 6.6, 4.91], [4.02, 4.22, 6.0], [4.05, 10.2, 6.0], [1.37, 4.22, 6.01], [-1.32, 4.2, 6.01], [6.75, 7.75, 7.26], [1.38, 1.75, 7.28], [4.03, 7.77, 7.29], [1.36, 7.79, 7.3], [-1.32, 5.34, 8.46], [1.33, 5.37, 8.48], [6.73, 5.32, 8.47], [4.06, 5.36, 8.51], [6.76, 8.94, 9.55], [1.34, 2.95, 9.59], [4.05, 8.98, 9.64], [1.33, 9.0, 9.66], [1.38, 6.52, 10.92], [-1.46, 6.46, 10.96], [4.01, 6.45, 10.95], [6.78, 6.44, 10.95], [1.59, 4.21, 11.95], [2.6, 10.01, 12.38], [3.99, 8.02, 12.97], [1.37, 8.0, 12.99], [6.86, 7.97, 13.03], [1.39, 2.03, 13.16], [4.2, 10.4, 14.1], [-1.08, 4.06, 14.11], [3.77, 4.29, 14.17], [1.39, 6.38, 15.14], [4.01, 6.62, 15.16], [6.77, 6.6, 15.21], [-1.35, 6.52, 15.24], [1.37, 3.02, 16.45], [4.03, 9.06, 16.5], [1.37, 9.03, 16.55], [6.7, 9.03, 16.59], [4.04, 5.43, 17.7], [6.7, 5.44, 17.7], [1.34, 5.44, 17.72], [-1.38, 5.44, 17.74], [1.36, 7.83, 18.84], [1.33, 1.84, 18.85], [4.0, 7.83, 18.86], [6.71, 7.84, 18.86], [-1.36, 4.29, 20.11], [4.01, 10.29, 20.13], [1.34, 4.27, 20.14], [4.02, 4.26, 20.16], [6.71, 6.69, 21.29], [4.03, 6.67, 21.3], [-1.34, 6.72, 21.32], [1.31, 6.7, 21.36], [-1.38, 3.1, 22.41], [4.05, 9.08, 22.42], [1.3, 3.09, 22.5], [4.04, 3.05, 22.51], [12.06, 11.66, 2.29], [9.45, 11.47, 2.31], [6.68, 11.49, 2.36], [14.8, 11.5, 2.43], [12.1, 15.04, 3.6], [9.42, 9.03, 3.65], [12.09, 9.05, 3.7], [6.76, 9.04, 3.74], [9.41, 12.65, 4.83], [6.77, 12.63, 4.84], [12.12, 12.62, 4.88], [14.85, 12.62, 4.91], [12.11, 10.24, 6.0], [12.12, 16.23, 6.0], [9.45, 10.24, 6.0], [6.75, 10.22, 6.02], [14.84, 13.77, 7.26], [9.45, 7.77, 7.28], [12.13, 13.79, 7.27], [9.43, 13.81, 7.29], [6.75, 11.38, 8.43], [9.43, 11.4, 8.44], [14.82, 11.36, 8.51], [12.16, 11.37, 8.5], [14.84, 14.92, 9.56], [9.41, 8.99, 9.56], [12.13, 14.99, 9.62], [9.45, 15.02, 9.62], [9.5, 12.55, 10.88], [6.64, 12.57, 10.96], [12.13, 12.51, 10.94], [14.88, 12.54, 11.04], [6.52, 10.27, 11.84], [9.55, 10.25, 11.96], [10.71, 15.98, 12.37], [12.11, 13.98, 12.99], [9.48, 13.98, 13.0], [9.35, 8.11, 13.16], [12.26, 16.36, 14.14], [7.0, 10.25, 14.14], [11.83, 10.33, 14.19], [9.52, 12.4, 15.17], [12.13, 12.65, 15.19], [14.89, 12.71, 15.08], [6.74, 12.61, 15.27], [9.44, 9.05, 16.46], [12.11, 15.08, 16.52], [9.48, 15.06, 16.58], [14.77, 15.04, 16.58], [12.15, 11.44, 17.7], [14.78, 11.47, 17.66], [9.42, 11.47, 17.74], [6.69, 11.47, 17.76], [9.44, 13.85, 18.86], [9.41, 7.86, 18.85], [12.1, 13.84, 18.87], [14.79, 13.87, 18.86], [6.71, 10.31, 20.11], [12.09, 16.31, 20.13], [9.43, 10.3, 20.14], [12.1, 10.28, 20.15], [14.79, 12.71, 21.29], [12.12, 12.69, 21.3], [6.73, 12.74, 21.33], [9.39, 12.72, 21.36], [6.7, 9.12, 22.41], [12.13, 15.1, 22.42], [9.38, 9.11, 22.5], [12.12, 9.07, 22.5], [-1.59, 4.21, 11.9]], "top_of_the_easiest_route_A": [[2.7, 5.97, 0.09], [7.93, 6.08, 0.41], [4.0, 7.81, 1.36], [-0.06, 3.63, 1.92], [2.58, 9.78, 1.99], [2.78, 9.78, 24.13], [-0.1, 3.77, 24.14], [10.78, 11.99, 0.09], [16.01, 12.1, 0.41], [12.08, 13.83, 1.36], [8.02, 9.65, 1.92], [10.65, 15.8, 1.99], [10.86, 15.8, 24.13], [7.97, 9.79, 24.14], [1.38, 4.05, 0.1], [4.01, 4.06, 0.12], [-1.51, 4.12, 0.16], [4.1, 9.95, 0.28], [1.2, 1.73, 1.26], [6.46, 7.84, 1.29], [1.62, 7.74, 1.3], [3.99, 5.5, 23.76], [6.82, 5.53, 23.78], [1.36, 5.6, 23.8], [-1.44, 5.64, 23.81], [6.92, 7.82, 24.72], [3.88, 7.79, 24.83], [2.76, 2.06, 25.24], [9.46, 10.07, 0.1], [12.09, 10.08, 0.12], [6.57, 10.14, 0.16], [12.18, 15.97, 0.28], [9.27, 7.75, 1.26], [14.54, 13.86, 1.29], [9.7, 13.76, 1.3], [12.07, 11.52, 23.76], [14.9, 11.56, 23.78], [9.44, 11.62, 23.8], [6.64, 11.66, 23.81], [15.0, 13.84, 24.72], [11.96, 13.81, 24.83], [10.84, 8.08, 25.24], [0.01, 7.23, 3.02], [5.46, 7.24, 3.22], [2.66, 4.87, 4.14], [5.41, 10.86, 4.2], [2.69, 8.41, 5.49], [0.06, 2.38, 5.49], [0.03, 6.0, 6.63], [5.38, 5.98, 6.66], [5.43, 9.62, 7.77], [2.68, 3.62, 7.77], [0.0, 1.1, 9.04], [2.69, 7.2, 9.08], [-0.01, 4.78, 10.26], [5.51, 4.65, 10.2], [2.6, 2.29, 11.25], [5.65, 8.34, 11.33], [2.56, 6.03, 13.23], [-2.52, 5.86, 13.4], [1.32, 4.15, 14.27], [5.57, 8.42, 14.77], [2.82, 2.24, 14.87], [5.36, 4.81, 15.89], [-0.09, 4.79, 16.13], [2.73, 7.17, 17.01], [-0.04, 1.16, 17.06], [2.7, 3.62, 18.36], [5.32, 9.64, 18.34], [5.35, 6.04, 19.51], [0.02, 6.07, 19.55], [-0.03, 2.44, 20.62], [2.68, 8.44, 20.65], [5.38, 10.94, 21.9], [2.68, 4.89, 21.96], [5.38, 7.29, 23.11], [-0.04, 7.33, 23.14], [8.09, 13.26, 3.01], [13.53, 13.26, 3.22], [10.74, 10.89, 4.15], [13.49, 16.89, 4.2], [10.76, 14.44, 5.49], [8.14, 8.41, 5.49], [8.1, 12.04, 6.63], [13.47, 11.99, 6.67], [13.53, 15.61, 7.73], [10.78, 9.64, 7.76], [8.09, 7.14, 8.96], [10.8, 13.17, 9.07], [8.12, 10.81, 10.22], [13.5, 10.73, 10.28], [10.61, 8.24, 11.27], [13.58, 14.29, 11.26], [10.77, 12.11, 12.97], [5.5, 12.08, 13.29], [9.42, 10.26, 14.2], [13.49, 14.4, 14.8], [10.82, 8.28, 14.87], [13.45, 10.79, 15.85], [8.03, 10.83, 16.11], [10.82, 13.19, 17.01], [8.06, 7.18, 17.11], [10.78, 9.65, 18.36], [13.4, 15.67, 18.39], [13.44, 12.06, 19.5], [8.07, 12.09, 19.54], [8.05, 8.47, 20.63], [10.75, 14.45, 20.64], [13.46, 16.97, 21.9], [10.75, 10.92, 21.95], [13.46, 13.31, 23.11], [8.04, 13.35, 23.14], [3.98, 5.64, 2.29], [1.37, 5.44, 2.31], [-1.4, 5.47, 2.36], [6.72, 5.48, 2.42], [4.02, 9.02, 3.6], [1.34, 3.01, 3.64], [4.01, 3.04, 3.7], [-1.32, 3.02, 3.73], [1.34, 6.64, 4.84], [-1.31, 6.62, 4.84], [4.03, 6.61, 4.88], [6.76, 6.61, 4.9], [4.02, 4.24, 6.01], [4.05, 10.21, 6.01], [1.37, 4.23, 6.0], [-1.3, 4.21, 5.99], [6.73, 7.77, 7.23], [1.37, 1.77, 7.27], [4.05, 7.78, 7.31], [1.37, 7.81, 7.3], [-1.31, 5.38, 8.42], [1.37, 5.42, 8.46], [6.74, 5.32, 8.42], [4.07, 5.4, 8.58], [6.79, 8.97, 9.54], [1.33, 3.0, 9.56], [4.13, 8.94, 9.71], [1.32, 8.99, 9.67], [1.49, 6.54, 10.94], [-1.53, 6.49, 10.92], [6.75, 6.42, 10.81], [-1.54, 4.22, 11.86], [1.48, 4.27, 12.0], [2.67, 9.85, 12.34], [3.72, 7.59, 12.18], [1.28, 7.95, 13.0], [1.32, 2.08, 13.16], [4.22, 10.24, 14.08], [-1.08, 4.15, 14.2], [3.77, 4.27, 14.19], [1.35, 6.41, 15.22], [4.02, 6.66, 15.09], [6.79, 6.54, 15.27], [-1.34, 6.55, 15.34], [1.35, 3.0, 16.47], [4.07, 8.99, 16.44], [1.37, 8.99, 16.54], [6.74, 9.01, 16.61], [4.04, 5.41, 17.68], [6.69, 5.42, 17.71], [1.36, 5.43, 17.75], [-1.39, 5.43, 17.8], [1.37, 7.82, 18.85], [1.33, 1.82, 18.86], [4.0, 7.81, 18.86], [6.7, 7.83, 18.89], [-1.36, 4.28, 20.12], [4.01, 10.27, 20.12], [1.35, 4.26, 20.15], [4.01, 4.24, 20.16], [6.7, 6.68, 21.3], [4.03, 6.66, 21.31], [-1.34, 6.72, 21.34], [1.32, 6.69, 21.37], [-1.38, 3.1, 22.41], [4.05, 9.08, 22.42], [1.3, 3.08, 22.51], [4.04, 3.04, 22.51], [12.06, 11.66, 2.29], [9.45, 11.47, 2.31], [6.68, 11.5, 2.36], [14.8, 11.5, 2.43], [12.1, 15.04, 3.6], [9.42, 9.04, 3.64], [12.09, 9.06, 3.7], [6.75, 9.04, 3.73], [9.41, 12.66, 4.83], [6.77, 12.64, 4.83], [12.11, 12.63, 4.88], [14.85, 12.62, 4.9], [12.11, 10.24, 5.99], [12.13, 16.24, 6.0], [9.45, 10.26, 6.0], [6.76, 10.23, 6.01], [14.84, 13.77, 7.24], [9.47, 7.8, 7.24], [12.13, 13.8, 7.27], [9.44, 13.84, 7.3], [6.77, 11.4, 8.43], [9.44, 11.43, 8.42], [14.8, 11.34, 8.48], [12.16, 11.36, 8.5], [14.84, 14.98, 9.54], [9.42, 8.99, 9.54], [12.2, 14.96, 9.61], [9.43, 15.06, 9.64], [9.49, 12.6, 10.88], [6.66, 12.56, 10.9], [12.11, 12.48, 10.94], [14.9, 12.41, 10.96], [6.62, 10.34, 11.88], [9.59, 10.28, 11.95], [10.66, 16.03, 12.33], [12.08, 14.03, 12.96], [9.45, 14.02, 12.99], [14.94, 13.96, 13.05], [9.28, 8.1, 13.16], [12.22, 16.29, 14.15], [6.96, 10.27, 14.19], [11.83, 10.29, 14.12], [9.49, 12.41, 15.16], [12.1, 12.58, 15.16], [14.85, 12.54, 15.21], [6.74, 12.58, 15.31], [9.42, 9.04, 16.5], [12.12, 15.05, 16.53], [9.46, 15.03, 16.57], [14.76, 15.03, 16.61], [12.14, 11.41, 17.68], [14.76, 11.43, 17.68], [9.44, 11.46, 17.75], [6.69, 11.46, 17.77], [9.44, 13.83, 18.86], [9.43, 7.85, 18.88], [12.09, 13.82, 18.87], [14.78, 13.84, 18.88], [6.71, 10.3, 20.11], [12.08, 16.3, 20.14], [9.42, 10.28, 20.15], [12.1, 10.26, 20.16], [14.78, 12.7, 21.29], [12.11, 12.68, 21.3], [6.73, 12.74, 21.34], [9.38, 12.71, 21.37], [6.7, 9.12, 22.41], [12.13, 15.1, 22.42], [9.38, 9.11, 22.51], [12.12, 9.07, 22.51], [6.94, 7.79, 13.06]]}, "run_times": ["search for forms and paths on the learned potential PET-MAD (251 atoms): 25,295 s on 16 vCPUs (AMD EPYC).", "r²SCAN relaxations of forms, paths and saddles in the DFT code, 23 runs (251 atoms): 22 to 180 s each on one H100.", "force constants on the learned potential PET-MAD, from which DFT's optimiser starts, 19 runs (251 atoms): 106 to 897 s each on 8 vCPUs (AMD EPYC, Intel Xeon).", "search for forms and paths on the learned potential PET-MAD, 14 runs (95 to 251 atoms): 4 to 4,429 s each on 8 vCPUs (AMD EPYC, Intel Xeon).", "r²SCAN single point, with a search for lower electronic states, in the DFT code, 10 runs (251 atoms): 58 to 69 s each on one H100.", "PBEsol stresses of the perfect crystal, for its lattice, in the DFT code (3 atoms): 6 s on 16 vCPUs (AMD EPYC).", "PBEsol single point, with a search for lower electronic states, in the DFT code, 4 runs (251 atoms): 30 to 37 s each on one H100.", "RPBE stresses of the perfect crystal, for its lattice, in the DFT code (3 atoms): 6 s on 16 vCPUs (AMD EPYC).", "RPBE single point, with a search for lower electronic states, in the DFT code, 4 runs (251 atoms): 30 to 33 s each on one H100.", "r²SCAN single point, with a search for lower electronic states, in the DFT code (252 atoms): 59 s on one H200.", "PBEsol single point, with a search for lower electronic states, in the DFT code (252 atoms): 736 s on 16 vCPUs (AMD EPYC).", "RPBE single point, with a search for lower electronic states, in the DFT code (252 atoms): 974 s on 16 vCPUs (AMD EPYC).", "r²SCAN relaxations of forms, paths and saddles in the DFT code, 3 runs (95 atoms): 223 to 348 s each on 8 vCPUs (AMD EPYC 9755).", "r²SCAN single point, with a search for lower electronic states, in the DFT code, 5 runs (95 to 96 atoms): 428 to 568 s each on 8 vCPUs (AMD EPYC, AMD EPYC 9755, Intel Xeon).", "PBEsol single point, with a search for lower electronic states, in the DFT code, 3 runs (95 to 96 atoms): 183 to 217 s each on 8 vCPUs (AMD EPYC, AMD EPYC 9755).", "RPBE single point, with a search for lower electronic states, in the DFT code, 3 runs (95 to 96 atoms): 196 to 212 s each on 8 vCPUs (AMD EPYC, AMD EPYC 9755, Intel Xeon 6975P-C)."]}